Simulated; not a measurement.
{"series": "A molecule breaks one of a surface atom's bonds (the etchant: H₂O; the proton's relay: NH₃; the surface: Si(111), with one H on each top Si atom; the site: 1; the atom's end groups at first: (OH); the kind of bond: one to the solid; the earlier steps' gas: H₂O)", "what_changes": "the number of earlier steps on that atom", "about": "These values are gathered from the members' own records, and the series may have further members that aren't given here. A pair of members is compared in the methods that have both. The methods disagree on it if two put it in opposite orders, each by more than any stated margin, and it's otherwise too close to tell if one is within that margin. Signs are counted likewise. A percentage is null where the mean size is within the margin. Agreement between methods doesn't show that they're right.", "quantities": [{"quantity": "the adsorption energy, in eV", "methods_and_checks": ["Plane-wave PAW DFT on slabs in VASP 6.6.1, with no zero-point terms. A learned potential proposed the structures, r²SCAN+rVV10 converged them, and any other method is a single point on those. Where 17 saddles from the same search were set against experiments, mostly for small molecules on silicon and metals, r²SCAN+rVV10's energy from the gas was off by 0.38 eV on average (70% of their mean size), and too low in 16. Against seven measured activation energies of eliminations from silanes, halodisilanes and germanes in the gas, r²SCAN+rVV10 with zero-point terms was off by 0.18 eV on average (8%), and missed our mark on the changes between like reactions (0.28 eV off, or about 100% of their mean size). On those molecules ωB97M-V (7%) and CCSD(T) (5%) met our marks. The highest step of one atom's removal didn't predict the measured activation energies of eight whole etches of Si and SiO₂, and missed our mark. Three of those, all by halogens or their atoms, had a stage for which no path to a stable product was found, and the other five were off by 0.8 eV on average (about 80%). These checks, and any counts of repeated searches, are from calculations in our DFT code, another code. The quickest 26 of 28 steps that were searched afresh in both codes had the same sort of outcome, though in one a search found only a part of the path. Their r²SCAN+rVV10 barriers and other energies differed by a mean 0.018 eV (under 2%), and by at most 0.05 eV but for two reaction energies (0.13 and 0.28 eV), whose searches probably found different products. The other 2 weren't compared. RPBE has no dispersion term, so can put a state that dispersion binds, as it does a large adsorbed molecule, far too high. The methods' agreement is therefore also counted without it. A value “on a cluster” is a hybrid's on the slab, corrected to the named method on a cluster that is cut from it, and so isn't independent of that hybrid's."], "members": [{"member": "0, (*Si)₃Si(OH), bond to *Si (a back bond)", "note": "Its own record lists a doubt.", "r²SCAN+rVV10": -1.0, "CCSD(T) on a cluster": -0.87, "HSE06-D3(BJ)": -0.97, "rev-vdW-DF2": -0.97, "RPBE": -0.48, "ωB97M-V on a cluster": -0.89}, {"member": "2, (*Si)Si(OH)₃, bond to *Si (a back bond)", "note": "Its own record lists a doubt. Earlier steps left its group in a pit, and the value includes the relief of any strain there.", "r²SCAN+rVV10": -1.08, "CCSD(T) on a cluster": -0.93, "HSE06-D3(BJ)": -1.04, "rev-vdW-DF2": -1.05, "RPBE": -0.5, "ωB97M-V on a cluster": -0.96}], "agreement": {"margin": 0.03, "all methods but CCSD(T) on a cluster and RPBE and ωB97M-V on a cluster": {"on_each_member's_sign": {"agree": 2, "disagree": 0}, "on_each_pair's_order": {"agree": 1, "disagree": 0}}, "all methods": {"on_each_member's_sign": {"agree": 2, "disagree": 0}, "on_each_pair's_order": {"agree": 0, "disagree": 0, "too_close_to_tell": 1}}, "HSE06-D3(BJ) against r²SCAN+rVV10": {"on_each_member's_sign": {"agree": 2, "disagree": 0}, "on_each_pair's_order": {"agree": 1, "disagree": 0}, "mean_difference": 0.035, "mean_absolute_difference_as_percent_of_the_mean_size": 3.4, "mean_absolute_difference_in_changes_between_members_as_percent_of_their_mean_size": 12.5}, "rev-vdW-DF2 against r²SCAN+rVV10": {"on_each_member's_sign": {"agree": 2, "disagree": 0}, "on_each_pair's_order": {"agree": 1, "disagree": 0}, "mean_difference": 0.03, "mean_absolute_difference_as_percent_of_the_mean_size": 2.9, "mean_absolute_difference_in_changes_between_members_as_percent_of_their_mean_size": 0.0}, "CCSD(T) on a cluster against r²SCAN+rVV10": {"on_each_member's_sign": {"agree": 2, "disagree": 0}, "on_each_pair's_order": {"agree": 1, "disagree": 0}, "mean_difference": 0.14, "mean_absolute_difference_as_percent_of_the_mean_size": 13.5, "mean_absolute_difference_in_changes_between_members_as_percent_of_their_mean_size": 25.0}, "RPBE against r²SCAN+rVV10": {"on_each_member's_sign": {"agree": 2, "disagree": 0}, "on_each_pair's_order": {"agree": 0, "disagree": 0, "too_close_to_tell": 1}, "mean_difference": 0.55, "mean_absolute_difference_as_percent_of_the_mean_size": 52.9, "mean_absolute_difference_in_changes_between_members_as_percent_of_their_mean_size": 75.0}, "ωB97M-V on a cluster against r²SCAN+rVV10": {"on_each_member's_sign": {"agree": 2, "disagree": 0}, "on_each_pair's_order": {"agree": 1, "disagree": 0}, "mean_difference": 0.115, "mean_absolute_difference_as_percent_of_the_mean_size": 11.1, "mean_absolute_difference_in_changes_between_members_as_percent_of_their_mean_size": 12.5}}}, {"quantity": "the reaction energy, in eV", "methods_and_checks": ["Plane-wave PAW DFT on slabs in VASP 6.6.1, with no zero-point terms. A learned potential proposed the structures, r²SCAN+rVV10 converged them, and any other method is a single point on those. Where 17 saddles from the same search were set against experiments, mostly for small molecules on silicon and metals, r²SCAN+rVV10's energy from the gas was off by 0.38 eV on average (70% of their mean size), and too low in 16. Against seven measured activation energies of eliminations from silanes, halodisilanes and germanes in the gas, r²SCAN+rVV10 with zero-point terms was off by 0.18 eV on average (8%), and missed our mark on the changes between like reactions (0.28 eV off, or about 100% of their mean size). On those molecules ωB97M-V (7%) and CCSD(T) (5%) met our marks. The highest step of one atom's removal didn't predict the measured activation energies of eight whole etches of Si and SiO₂, and missed our mark. Three of those, all by halogens or their atoms, had a stage for which no path to a stable product was found, and the other five were off by 0.8 eV on average (about 80%). These checks, and any counts of repeated searches, are from calculations in our DFT code, another code. The quickest 26 of 28 steps that were searched afresh in both codes had the same sort of outcome, though in one a search found only a part of the path. Their r²SCAN+rVV10 barriers and other energies differed by a mean 0.018 eV (under 2%), and by at most 0.05 eV but for two reaction energies (0.13 and 0.28 eV), whose searches probably found different products. The other 2 weren't compared. RPBE has no dispersion term, so can put a state that dispersion binds, as it does a large adsorbed molecule, far too high. The methods' agreement is therefore also counted without it. A value “on a cluster” is a hybrid's on the slab, corrected to the named method on a cluster that is cut from it, and so isn't independent of that hybrid's."], "members": [{"member": "0, (*Si)₃Si(OH), bond to *Si (a back bond)", "note": "Its own record lists a doubt.", "r²SCAN+rVV10": -0.19, "CCSD(T) on a cluster": -0.13, "HSE06-D3(BJ)": -0.03, "rev-vdW-DF2": -0.1, "RPBE": 0.46, "ωB97M-V on a cluster": -0.23}, {"member": "2, (*Si)Si(OH)₃, bond to *Si (a back bond)", "note": "Its own record lists a doubt. Earlier steps left its group in a pit, and the value includes the relief of any strain there.", "r²SCAN+rVV10": -1.39, "CCSD(T) on a cluster": -1.44, "HSE06-D3(BJ)": -1.22, "rev-vdW-DF2": -1.2, "RPBE": -1.84, "ωB97M-V on a cluster": -1.45}], "agreement": {"margin": 0.03, "all methods but CCSD(T) on a cluster and RPBE and ωB97M-V on a cluster": {"on_each_member's_sign": {"agree": 1, "disagree": 0, "too_close_to_tell": 1}, "on_each_pair's_order": {"agree": 1, "disagree": 0}}, "all methods": {"on_each_member's_sign": {"agree": 1, "disagree": 1}, "on_each_pair's_order": {"agree": 1, "disagree": 0}}, "HSE06-D3(BJ) against r²SCAN+rVV10": {"on_each_member's_sign": {"agree": 1, "disagree": 0, "too_close_to_tell": 1}, "on_each_pair's_order": {"agree": 1, "disagree": 0}, "mean_difference": 0.165, "mean_absolute_difference_as_percent_of_the_mean_size": 20.9, "mean_absolute_difference_in_changes_between_members_as_percent_of_their_mean_size": 0.8}, "rev-vdW-DF2 against r²SCAN+rVV10": {"on_each_member's_sign": {"agree": 2, "disagree": 0}, "on_each_pair's_order": {"agree": 1, "disagree": 0}, "mean_difference": 0.14, "mean_absolute_difference_as_percent_of_the_mean_size": 17.7, "mean_absolute_difference_in_changes_between_members_as_percent_of_their_mean_size": 8.3}, "CCSD(T) on a cluster against r²SCAN+rVV10": {"on_each_member's_sign": {"agree": 2, "disagree": 0}, "on_each_pair's_order": {"agree": 1, "disagree": 0}, "mean_difference": 0.005, "mean_absolute_difference_as_percent_of_the_mean_size": 7.0, "mean_absolute_difference_in_changes_between_members_as_percent_of_their_mean_size": 9.2}, "RPBE against r²SCAN+rVV10": {"on_each_member's_sign": {"agree": 1, "disagree": 1}, "on_each_pair's_order": {"agree": 1, "disagree": 0}, "mean_difference": 0.1, "mean_absolute_difference_as_percent_of_the_mean_size": 69.6, "mean_absolute_difference_in_changes_between_members_as_percent_of_their_mean_size": 91.7}, "ωB97M-V on a cluster against r²SCAN+rVV10": {"on_each_member's_sign": {"agree": 2, "disagree": 0}, "on_each_pair's_order": {"agree": 1, "disagree": 0}, "mean_difference": -0.05, "mean_absolute_difference_as_percent_of_the_mean_size": 6.3, "mean_absolute_difference_in_changes_between_members_as_percent_of_their_mean_size": 1.7}}}]}